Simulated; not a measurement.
{"formula": "Pd6Ag5Al", "space_group": "Cmmm", "property": "Bader charges", "method": {"name": "r²SCAN, with Bader's analysis of the density", "program": "our DFT code", "known_error": "In our tests on over 100 crystals, our DFT code's and VASP's mean charges of an element differed by 0.01 e in the median, and by about 0.3 e at most, in perchlorates, where our DFT code's match a calculation with all the electrons."}, "notes": ["Sites are numbered by element in the order of the structure's list, and are given only where an element's atoms differ by 0.05 e or more.", "A Bader charge is not an oxidation state: in a salt it's usually smaller, and in an alloy it also counts how the atoms share the space.", "Our own script averages the atoms' charges, and gives any maximum of the density on a bond between two like atoms of a non-metal or metalloid to those atoms.", "Electrons between the atoms, as in an electride, count as an atom's unless the density has a maximum there."], "structure": {"cell": {"a": 4.44, "b": 13.343, "c": 6.389}, "sites": [["Pd", "4k", 0, 0, 0.2715], ["Pd", "8n", 0, 0.3445, 0.261], ["Ag", "2b", 0.5, 0, 0], ["Ag", "4i", 0, 0.1699, 0], ["Ag", "4j", 0, 0.1744, 0.5], ["Al", "2c", 0.5, 0, 0.5]], "relaxed_in": "r²SCAN", "starting_structure": "a calculated one from the Alexandria database"}, "values": {"mean_charges_e": {"Pd": -0.38, "Ag": 0.09, "Al": 1.82}, "charges_of_unlike_sites_e": {"Pd1": -0.43, "Pd2": -0.35}, "mean_basin_volumes_Å3": {"Pd": 17.3, "Ag": 15.7, "Al": 6.8}}, "ground_state": {"method": "r²SCAN", "program": "our DFT code", "energy_above_hull_meV_per_atom": 22, "magnetic_order": "none"}, "run_times": {"this_property": ["Our DFT code, r²SCAN single point with Bader charges (12 atoms, 480 k-points): 14 s on 16 vCPUs (AMD EPYC)."]}}